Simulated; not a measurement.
{"formula": "HfNbSnB", "space_group": "P-3m1", "property": "Bader charges", "method": {"name": "r²SCAN, with Bader's analysis of the density", "program": "our DFT code", "known_error": "In our tests on over 100 crystals, our DFT code's and VASP's mean charges of an element differed by 0.01 e in the median, and by about 0.3 e at most, in perchlorates, where our DFT code's match a calculation with all the electrons."}, "notes": ["Sites are numbered by element in the order of the structure's list, and are given only where an element's atoms differ by 0.05 e or more.", "A Bader charge is not an oxidation state: in a salt it's usually smaller, and in an alloy it also counts how the atoms share the space.", "Our own script averages the atoms' charges, and gives any maximum of the density on a bond between two like atoms of a non-metal or metalloid to those atoms.", "Electrons between the atoms, as in an electride, count as an atom's unless the density has a maximum there.", "The values leave out spin–orbit coupling.", "The remaining notes are on the crystal's structure and ground state.", "r²SCAN puts grey tin, the reference for Sn, about 0.1 eV per atom too far below white tin, the metal (against the real difference in Mehl et al., arXiv:2010.07168). So a metal's formation energy can be about 0.1 eV too high for each Sn atom, as our fit to measured intermetallics also finds, with a wide scatter. That changes its energy above the hull only where elemental Sn is a competing phase."], "structure": {"cell": {"a": 3.361, "c": 14.295}, "sites": [["Hf", "2d", "1/3", "2/3", 0.089], ["Nb", "2d", "1/3", "2/3", 0.4163], ["Sn", "2d", "1/3", "2/3", 0.7428], ["B", "1a", 0, 0, 0], ["B", "1b", 0, 0, 0.5]], "relaxed_in": "r²SCAN", "starting_structure": "a calculated one from the Open Quantum Materials Database"}, "values": {"mean_charges_e": {"Hf": 1.54, "Nb": 1.15, "Sn": -0.78, "B": -1.91}, "charges_of_unlike_sites_e": {"B1": -2.17, "B2": -1.65}, "mean_basin_volumes_Å3": {"Hf": 14.2, "Nb": 14.8, "Sn": 26.6, "B": 14.2}}, "ground_state": {"method": "r²SCAN", "program": "our DFT code", "energy_above_hull_meV_per_atom": 79, "magnetic_order": "none"}, "run_times": {"this_property": ["Our DFT code, r²SCAN single point with Bader charges (8 atoms, 900 k-points): 31 s on 4 vCPUs (AMD EPYC)."]}}